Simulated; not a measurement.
{"formula": "Na4MnO4", "space_group": "P-1", "property": "magnetic ground state among collinear orders", "method": {"name": "r²SCAN+U (U = 1.7 eV on Mn)", "program": "dft", "known_error": "On oxides and halides with a U in our tests, it told rightly whether a magnet has a net moment or is an antiferromagnet in 158 of 184, missed measured ordered moments by 0.3 μB on average, and gave an order to 10 of 11 that really have none. Its competing phases and elements may have used any of our builds. Put on one zero, their energies agreed within 0.13 meV per atom in nine of ten, but about one magnetic run in fifty ended in another state."}, "notes": ["The moments are spins alone, and a site's is that within a sphere whose radius is about 0.4 of its atom's shortest bond.", "A label such as O2 counts that element's sites, in the structure's order.", "In our tests on oxides, the gap in r²SCAN with a U missed measured ones by 0.5 eV on average, and was about as often too wide as too narrow."], "caution": "Some of these results are doubtful; see the notes after them.", "structure": {"cell": {"a": 5.562, "b": 5.796, "c": 8.515, "alpha": 88.03, "beta": 70.96, "gamma": 67.78}, "sites": [["Na", "2i", 0.0501, 0.2251, 0.4342], ["Na", "2i", 0.2129, 0.2511, 0.024], ["Na", "2i", 0.2506, 0.734, 0.1722], ["Na", "2i", 0.4316, 0.2674, 0.6137], ["Mn", "2i", 0.3951, 0.7833, 0.7544], ["O", "2i", 0.1931, 0.9912, 0.6435], ["O", "2i", 0.2545, 0.6089, 0.9114], ["O", "2i", 0.3247, 0.4708, 0.3819], ["O", "2i", 0.4485, 0.0207, 0.1989]], "relaxed_in": "r²SCAN+U (U = 1.7 eV on Mn)", "starting_structure": "a calculated one from the Materials Project"}, "values": {"magnetic_order": "ferromagnetic", "kind_of_order_is_decided_in_this_method": false, "net_moment_μB_per_formula_unit": 3.0, "magnetisation_T": 0.29, "site_moments_μB": {"Mn": 2.38, "O2": 0.03}, "list_of_orders": [{"order": "parallel spins", "energy_meV_per_magnetic_atom": 0}, {"order": "spins opposed in all of the Mn–Mn pairs at 4.85 Å, none at 4.96 Å, all at 5.07 Å and all at 5.38 Å", "energy_meV_per_magnetic_atom": 0.0}, {"order": "spins opposed in all of the Mn–Mn pairs at 4.85 Å, none at 4.96 Å, all at 5.07 Å and none at 5.38 Å", "energy_meV_per_magnetic_atom": 0.6}, {"order": "spins opposed in none of the Mn–Mn pairs at 4.85 Å, none at 4.96 Å, all at 5.07 Å and none at 5.38 Å", "energy_meV_per_magnetic_atom": 0.7}]}, "ground_state": {"method": "r²SCAN+U", "program": "dft", "energy_above_hull_meV_per_atom": 27}, "notes_on_the_results": {"notes": ["By their coarse meshes of k-points, the list's energies can be several meV off.", "The lowest orders that were compared lie within 1 meV per magnetic atom of each other, so in this method the crystal would order only below about 10 K, if at all, unless other pairs of spins couple more strongly.", "The magnetic order is undecided, since the lowest states are too close to rank with confidence. One of them has opposed spins and no net moment, and the values are for another.", "This is the lowest state found from 18 collinear starts. The list's distances and energies, per Mn, are from rougher runs with fewer k-points, on the structure relaxed from parallel spins. With the full k-points, and relaxed only where that promised a gain, the best other state lies within 0.1 meV per Mn of it. The gap depends on the order: in r²SCAN+U and on the same k-points, another state, with opposed spins and no net moment, has a gap that is 0.20 eV wider. In the rougher runs, an opposed order at +1.9 meV per Mn has a gap in r²SCAN+U that is 0.39 eV wider than parallel spins'. The list leaves out further states, from +0.7 up.", "The electrons with a U may settle in several states, and this is the lowest that a search found in this cell."]}}